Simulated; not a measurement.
{"formula": "RhSe2", "space_group": "Pa-3", "property": "relaxed structure and ground state", "method": {"name": "r²SCAN", "program": "ABINIT 10.8.3", "in_general": "The crystal is relaxed with density functional theory in ABINIT, a plane-wave PAW code, using r²SCAN, a meta-GGA functional, with spin. DFT starts from a learned potential's guess (PET-MAD or PET-OMat) where that lies near the starting structure, and from the starting structure too where the guess goes far. A few collinear magnetic orders are tried wherever a moment survives, and the relaxation keeps the starting symmetry unless such an order lowers it. All this is at 0 K, for perfectly ordered crystals, without zero-point energy, spin–orbit coupling, a Hubbard U or long-range dispersion forces. ABINIT's PAW files are the JTH set, which was made with PBE."}, "structure": {"cell": {"a": 6.055}, "sites": [["Rh", "4a", 0, 0, 0], ["Se", "8c", 0.3781, 0.3781, 0.3781]], "relaxed_in": "r²SCAN", "starting_structure": "a calculated one from the Materials Project", "before_relaxation": {"space_group": "Pa-3", "cell": {"a": 6.05}, "sites": [["Rh", "4a", 0, 0, 0], ["Se", "8c", 0.3773, 0.3773, 0.3773]]}}, "values": {"volume_Å3_per_atom": 18.5, "density_g_per_cm3": 7.81, "formation_energy_eV_per_atom": -0.452, "band_gap_eV": 0.0, "magnetic_order": "none"}, "notes_on_the_results": {"notes": ["Relaxed RhSe₂: space group Pa-3, 12 atoms in the primitive cell, 18.50 Å³ per atom, 7.81 g/cm³", "Neighbours: Rh has 6 Se at 2.52 Å [RhSe₆ octahedron, angles 85 to 95°]. Se has 3 Rh at 2.52 Å and 1 Se at 2.56 Å.", "Formation energy: −0.452 eV per atom, from fcc Rh (space group Fm-3m) and trigonal Se (space group P3_121).", "Magnetism: no moments. No lower state came from starting with parallel spins.", "Band gap (r²SCAN): none, so it is a metal. The density of states at the Fermi level, averaged over about 0.1 eV, is 0.76 per eV per atom."]}, "run_times": {"this_calculation": ["ABINIT, r²SCAN single point, 4 runs (12 atoms): from 90 s (108 k-points, light settings) to 5.1 min (108 k-points, spin-polarised, light settings) on 16 vCPUs, summing to 11 min.", "The learned potential PET-OMat, finite-difference Hessian to precondition DFT's relaxation (12 atoms): 8 s on 4 vCPUs (AMD EPYC).", "ABINIT, r²SCAN relaxation (12 atoms, 5×5×5 k-mesh, 2 steps): 2.4 min on 16 vCPUs (AMD EPYC).", "ABINIT, r²SCAN single point with band energies (12 atoms, 250 k-points, bands at 35 k-points): 4.1 min on 16 vCPUs (Intel Xeon).", "Together these used 4.7 vCPU-hours."]}}